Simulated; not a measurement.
{"formula": "HoMnO3", "space_group": "Pnma", "property": "infrared spectrum", "method": {"name": "r²SCAN+U (U = 1.7 eV on Mn), from the harmonic vibrations at Γ and the Born charges, with those charges from Berry phases, and with the electronic permittivity in HSE06", "program": "our DFT code", "known_error": "In our tests of r²SCAN on 200 measured infrared and Raman lines of 41 crystals, half of the frequencies were within 1.6% and nine in ten within 7%, soft ones worst, but no intensity was compared with a measurement; none of those tests used our PAW files with 4f in the core or was on a magnet."}, "notes": ["In our tests HSE06's electronic permittivity was 5% below the measured one in MnO, and 7 to 25% below PBEsol+U's in four oxides.", "By symmetry, the optical modes are 7Ag + 5B1g + 7B2g + 5B3g, seen in Raman spectra alone; 9B1u + 7B2u + 9B3u, seen in infrared spectra alone; and 8Au, seen in neither.", "Only a few kinds of bond are examined in naming a mode's motion, so it may also stretch others.", "The lines are at their harmonic, transverse frequencies. Stability away from Γ wasn't calculated. Intensities are areas, averaged over directions and for a mole of the formula as it's written. A relative one has the largest as 100, and is null where symmetry forbids the line. Brackets give the direction of the field that is absorbed. Only the main shares of the kinetic energy are given.", "The remaining notes are on the crystal's structure and ground state.", "A real form can lie above another if it is made at high pressure or temperature. DFT can also misrank two forms, as r²SCAN puts rutile above anatase, and hcp Co above bcc.", "Ho is calculated as trivalent, with its 4f electrons held in the core, so their moment and levels are left out. Its PAW file is pslibrary's, regenerated with an added f projector that was set by agreement with VASP.", "In our tests on oxides, the gap in r²SCAN with a U missed measured ones by 0.5 eV on average, and was about as often too wide as too narrow.", "r²SCAN+U can choose the wrong magnetic order, or give one to a crystal that really has none."], "structure": {"cell": {"a": 5.815, "b": 7.357, "c": 5.244}, "sites": [["Ho", "4c", 0.0848, 0.25, 0.4811], ["Mn", "4a", 0, 0, 0], ["O", "4c", 0.4588, 0.25, 0.6182], ["O", "8d", 0.1725, 0.5558, 0.7001]], "relaxed_in": "r²SCAN+U (U = 1.7 eV on Mn)", "starting_structure": "a calculated one from the Materials Project"}, "values": {"infrared_active_lines": 25, "strongest_line_cm-1": 374, "its_intensity_km_per_mol": 654, "total_intensity_km_per_mol": 4092, "highest_polar_longitudinal_frequency_cm-1": 705, "lines": [{"frequency_cm-1": 82, "symmetry": "Au", "relative_intensity": null, "raman_active": false, "kinetic_energy": "Ho 85%"}, {"frequency_cm-1": 97, "symmetry": "B3u (∥ a)", "relative_intensity": 0, "raman_active": false, "kinetic_energy": "Ho 79%, Mn 17%"}, {"frequency_cm-1": 112, "symmetry": "Ag", "relative_intensity": null, "raman_active": true, "kinetic_energy": "Ho 97%"}, {"frequency_cm-1": 113, "symmetry": "B2g", "relative_intensity": null, "raman_active": true, "kinetic_energy": "Ho 98%"}, {"frequency_cm-1": 120, "symmetry": "B1u (∥ c)", "relative_intensity": 0, "raman_active": false, "kinetic_energy": "Ho 78%, Mn 18%"}, {"frequency_cm-1": 127, "symmetry": "B3g", "relative_intensity": null, "raman_active": true, "kinetic_energy": "Ho 96%"}, {"frequency_cm-1": 139, "symmetry": "Ag", "relative_intensity": null, "raman_active": true, "kinetic_energy": "Ho 95%"}, {"frequency_cm-1": 147, "symmetry": "B1g", "relative_intensity": null, "raman_active": true, "kinetic_energy": "Ho 92%"}, {"frequency_cm-1": 158, "symmetry": "B2u (∥ b)", "relative_intensity": 25, "raman_active": false, "kinetic_energy": "O 36%, Ho 34%, Mn 30%"}, {"frequency_cm-1": 163, "symmetry": "Au", "relative_intensity": null, "raman_active": false, "kinetic_energy": "Mn 52%, O 46%"}, {"frequency_cm-1": 166, "symmetry": "B2g", "relative_intensity": null, "raman_active": true, "kinetic_energy": "Ho 99%"}, {"frequency_cm-1": 180, "symmetry": "B1u (∥ c)", "relative_intensity": 30, "raman_active": false, "kinetic_energy": "Ho 34%, Mn 33%, O 32%"}, {"frequency_cm-1": 181, "symmetry": "B2u (∥ b)", "relative_intensity": 1, "raman_active": false, "kinetic_energy": "Mn 81%, O 19%"}, {"frequency_cm-1": 202, "symmetry": "Au", "relative_intensity": null, "raman_active": false, "kinetic_energy": "Mn 81%"}, {"frequency_cm-1": 205, "symmetry": "B3u (∥ a)", "relative_intensity": 4, "raman_active": false, "kinetic_energy": "Mn 56%, Ho 36%"}, {"frequency_cm-1": 231, "symmetry": "B1u (∥ c)", "relative_intensity": 35, "raman_active": false, "kinetic_energy": "Mn 75%", "motion": "stretches Mn–O"}, {"frequency_cm-1": 258, "symmetry": "B3u (∥ a)", "relative_intensity": 56, "raman_active": false, "kinetic_energy": "O 49%, Mn 47%"}, {"frequency_cm-1": 268, "symmetry": "Au", "relative_intensity": null, "raman_active": false, "kinetic_energy": "Mn 67%, O 31%"}, {"frequency_cm-1": 273, "symmetry": "B1g", "relative_intensity": null, "raman_active": true, "kinetic_energy": "O 96%"}, {"frequency_cm-1": 286, "symmetry": "B3u (∥ a)", "relative_intensity": 0, "raman_active": false, "kinetic_energy": "Mn 45%, O 40%"}, {"frequency_cm-1": 286, "symmetry": "B2u (∥ b)", "relative_intensity": 0, "raman_active": false, "kinetic_energy": "Mn 67%, O 33%", "motion": "stretches Mn–O"}, {"frequency_cm-1": 290, "symmetry": "Ag", "relative_intensity": null, "raman_active": true, "kinetic_energy": "O 95%"}, {"frequency_cm-1": 312, "symmetry": "B1u (∥ c)", "relative_intensity": 4, "raman_active": false, "kinetic_energy": "O 50%, Mn 41%"}, {"frequency_cm-1": 317, "symmetry": "Au", "relative_intensity": null, "raman_active": false, "kinetic_energy": "O 65%, Mn 35%"}, {"frequency_cm-1": 324, "symmetry": "B3g", "relative_intensity": null, "raman_active": true, "kinetic_energy": "O 97%"}, {"frequency_cm-1": 328, "symmetry": "Ag", "relative_intensity": null, "raman_active": true, "kinetic_energy": "O 99%"}, {"frequency_cm-1": 329, "symmetry": "B2g", "relative_intensity": null, "raman_active": true, "kinetic_energy": "O 98%"}, {"frequency_cm-1": 334, "symmetry": "B1u (∥ c)", "relative_intensity": 12, "raman_active": false, "kinetic_energy": "O 94%"}, {"frequency_cm-1": 335, "symmetry": "B3u (∥ a)", "relative_intensity": 5, "raman_active": false, "kinetic_energy": "O 86%"}, {"frequency_cm-1": 336, "symmetry": "B2u (∥ b)", "relative_intensity": 6, "raman_active": false, "kinetic_energy": "O 54%, Mn 43%"}, {"frequency_cm-1": 342, "symmetry": "B2g", "relative_intensity": null, "raman_active": true, "kinetic_energy": "O 99%"}, {"frequency_cm-1": 344, "symmetry": "B1g", "relative_intensity": null, "raman_active": true, "kinetic_energy": "O 98%"}, {"frequency_cm-1": 362, "symmetry": "B3g", "relative_intensity": null, "raman_active": true, "kinetic_energy": "O 99%", "motion": "stretches Mn–O"}, {"frequency_cm-1": 366, "symmetry": "B3u (∥ a)", "relative_intensity": 72, "raman_active": false, "kinetic_energy": "O 52%, Mn 46%"}, {"frequency_cm-1": 374, "symmetry": "B2u (∥ b)", "relative_intensity": 100, "raman_active": false, "kinetic_energy": "O 76%, Mn 23%"}, {"frequency_cm-1": 396, "symmetry": "Ag", "relative_intensity": null, "raman_active": true, "kinetic_energy": "O 98%"}, {"frequency_cm-1": 398, "symmetry": "Au", "relative_intensity": null, "raman_active": false, "kinetic_energy": "O 87%"}, {"frequency_cm-1": 410, "symmetry": "B1u (∥ c)", "relative_intensity": 30, "raman_active": false, "kinetic_energy": "Mn 72%, O 27%", "motion": "stretches Mn–O"}, {"frequency_cm-1": 457, "symmetry": "B3g", "relative_intensity": null, "raman_active": true, "kinetic_energy": "O 100%"}, {"frequency_cm-1": 468, "symmetry": "B1g", "relative_intensity": null, "raman_active": true, "kinetic_energy": "O 100%", "motion": "stretches Mn–O"}, {"frequency_cm-1": 474, "symmetry": "B2g", "relative_intensity": null, "raman_active": true, "kinetic_energy": "O 100%"}, {"frequency_cm-1": 479, "symmetry": "B1u (∥ c)", "relative_intensity": 71, "raman_active": false, "kinetic_energy": "O 87%"}, {"frequency_cm-1": 490, "symmetry": "Ag", "relative_intensity": null, "raman_active": true, "kinetic_energy": "O 100%", "motion": "stretches Mn–O"}, {"frequency_cm-1": 511, "symmetry": "B3u (∥ a)", "relative_intensity": 0, "raman_active": false, "kinetic_energy": "O 97%"}, {"frequency_cm-1": 516, "symmetry": "Ag", "relative_intensity": null, "raman_active": true, "kinetic_energy": "O 100%"}, {"frequency_cm-1": 526, "symmetry": "B3u (∥ a)", "relative_intensity": 25, "raman_active": false, "kinetic_energy": "O 67%, Mn 32%", "motion": "stretches Mn–O"}, {"frequency_cm-1": 537, "symmetry": "B2g", "relative_intensity": null, "raman_active": true, "kinetic_energy": "O 100%"}, {"frequency_cm-1": 538, "symmetry": "B2u (∥ b)", "relative_intensity": 0, "raman_active": false, "kinetic_energy": "O 76%, Mn 24%", "motion": "stretches Mn–O"}, {"frequency_cm-1": 538, "symmetry": "B1u (∥ c)", "relative_intensity": 0, "raman_active": false, "kinetic_energy": "O 98%"}, {"frequency_cm-1": 542, "symmetry": "Au", "relative_intensity": null, "raman_active": false, "kinetic_energy": "O 71%, Mn 29%", "motion": "stretches Mn–O"}, {"frequency_cm-1": 574, "symmetry": "B1u (∥ c)", "relative_intensity": 54, "raman_active": false, "kinetic_energy": "O 76%, Mn 23%", "motion": "stretches Mn–O"}, {"frequency_cm-1": 576, "symmetry": "Au", "relative_intensity": null, "raman_active": false, "kinetic_energy": "O 87%", "motion": "stretches Mn–O"}, {"frequency_cm-1": 579, "symmetry": "B3u (∥ a)", "relative_intensity": 17, "raman_active": false, "kinetic_energy": "O 77%, Mn 23%", "motion": "stretches Mn–O"}, {"frequency_cm-1": 582, "symmetry": "B2u (∥ b)", "relative_intensity": 73, "raman_active": false, "kinetic_energy": "O 89%", "motion": "stretches Mn–O"}, {"frequency_cm-1": 588, "symmetry": "B2g", "relative_intensity": null, "raman_active": true, "kinetic_energy": "O 100%", "motion": "stretches Mn–O"}, {"frequency_cm-1": 597, "symmetry": "B3g", "relative_intensity": null, "raman_active": true, "kinetic_energy": "O 100%", "motion": "stretches Mn–O"}, {"frequency_cm-1": 626, "symmetry": "B1g", "relative_intensity": null, "raman_active": true, "kinetic_energy": "O 98%", "motion": "stretches Mn–O"}]}, "ground_state": {"method": "r²SCAN+U", "program": "our DFT code", "energy_above_hull_meV_per_atom": 13, "magnetic_order_without_4f_moments": "ferromagnetic"}, "notes_on_the_results": {"notes": ["The Born charges, as means over directions and each element's atoms, are 3.81 for Ho, 3.30 for Mn and −2.37 for O. A line's dipole needn't follow from the mean Born charges, since their principal values run from −3.08 to −1.80 for O.", "The remaining notes are on the crystal's structure and ground state.", "The crystal lies 13 meV per atom above another structure of this formula, a measured one (COD 4002323) in space group P6_3cm.", "The gap depends on the magnetic order: on the k-points of the final runs in r²SCAN+U, an order with opposed spins at +4.0 meV per Mn has a gap about 0.8 eV wider than the given order's."]}, "run_times": {"this_property": ["Our DFT code, r²SCAN+U finite-difference Γ-point phonons with their ground state (20 atoms, 180 k-points, spin-polarised): 31 min on 16 vCPUs (Intel Xeon).", "Our DFT code, r²SCAN+U single point with Berry-phase polarisation, 18 runs (20 atoms, 245 k-points, spin-polarised): 24 s to 2.7 min each on 16 vCPUs (Intel Xeon), summing to 27 min.", "Our DFT code, HSE06 single point (20 atoms, 36 k-points, spin-polarised): 3.3 min on 16 vCPUs (Intel Xeon).", "Our DFT code, HSE06 DFPT permittivity and Born charges with their ground state (20 atoms, 36 k-points, 144-point k-mesh for the field's response in a reduced basis, 12-point k-mesh for the exact exchange in that response, spin-polarised): 82 min on 32 vCPUs (Intel Xeon).", "Together these used 60 vCPU-hours."]}}